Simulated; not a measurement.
{"step": "Zn(C2H5)2* + CuI* → Zn(C2H5)2I* + Cu*", "face": "Cu(111)", "about": "Part of a network of reactions for the thermal atomic layer deposition of Cu on itself. The slab was cut from the crystal at rev-vdW-DF2's lattice (a = 3.608 Å), and is 6.2 Å thick, with its lowest 50% of atoms held. In rev-vdW-DF2's tests of this slab with Cl, CO and an adatom, a finer k-mesh than the energies' moved an energy of adsorption by up to 0.02 eV (1.4%), a wider cell (where the site was the same) by 0.03 eV (2.2%), and more held layers by 0.04 eV (3.0%), where the percentages are of those energies' mean size.", "method": "Plane-wave PAW DFT in our DFT code. rev-vdW-DF2 made the structures and vibrations, from starts that learned potentials proposed, and r²SCAN+rVV10, optB88-vdW and RPBE are single points on those structures. optB88-vdW is close kin to rev-vdW-DF2, so their agreement shows little, and RPBE has no dispersion, so it binds large fragments too weakly. A star marks what is adsorbed. Each fragment is alone in its cell on a clean face, where a film that grows is crowded and rough. Energies are electronic, with no zero-point energy unless they say so. The slab is Cu100, with its lowest 50 atoms held, in a cell of 1.41 nm² by 25 Å, with a dipole correction. Its k-mesh is 2×2 shifted for structures and 3×3 shifted for energies, which are extrapolated from a Gaussian smearing of 0.2 eV. Each energy had a search for lower electronic states. rev-vdW-DF2's also tested for a magnet, and the other methods have spin only where it found one. Wavenumbers are with the slab held still, so by the reduced mass the stretch of a bond to one of its atoms is too low, by up to about half where that atom is much the lighter. Reactants and products are each at their lowest found, and apart, from runs that aren't among those timed here. For a metal complex that any cycle doses, a whole silane, H2, O2, O3 and N2O, that is only among the forms in which it lands from the gas. Atoms count as bonded within 1.22 times the sum of their covalent radii plus 0.1 Å, and hollows of different stacking aren't told apart.", "search": "The learned potential PET-MAD began 36 scans and 80 guesses with the bonds half made, and refined the lowest. DFT tried 1 of the lowest paths, and a lower one may exist. Moves between sites and conformers are taken to be faster than the step. One calculator jumped between all these structures, which is the likely cause of any warning on its trajectory's energy.", "known_errors": ["Against 15 barriers of small molecules on Ru, Rh, Ir and NiAl, derived from measurements (three are those of functionals that match molecular beams, one of them RPBE), the mean absolute error was 0.41 eV (46% of the mean size) in rev-vdW-DF2, 0.50 (55%) in r²SCAN+rVV10, 0.35 (39%) in optB88-vdW and 0.16 (18%) in RPBE. On average rev-vdW-DF2 put the 7 from the gas 0.56 eV (77%) too low, the 5 splittings on the surface 0.29 eV (31%) too low and the 3 recombinations 0.28 eV (22%) too high. In rev-vdW-DF2, 29 differences between them of over 0.2 eV (0.87 on average) were 58% off, and 86% had the right sign. So rev-vdW-DF2 missed our pass mark (0.2 eV and 25%, with differences under 50% off and 85% right in sign). RPBE met it. Trends between faces are barely tested. No measured case had a halogen, a precursor or a large ligand, or was on Mo or a silicide.", "In all 26 whole reactions that were checked against tabulated enthalpies (of metal halides, carbonyls and RuO₄), all four methods put the way from the gaseous precursor to the film too far uphill, by a mean 1.6 to 1.9 eV a molecule (47% to 57% of the mean size). Their spread doesn't show this error, and how it's shared among the steps is unknown.", "A random 162 steps were searched again on PET-MAD alone, about three times as hard and from another seed. In rev-vdW-DF2 its top was over 0.1 eV lower (about 14% of a typical barrier) in 24, and that much higher in 11. Only 10 of the lower ones were converged saddles that lead to the products, and those were at most 0.5 eV lower.", "As a test of the program alone, VASP made r²SCAN+rVV10 single points on the same structures for 1099 steps of smaller fragments without spin. Its barriers differed from our DFT code's by a mean 0.004 eV (0.6% of their mean size), and by at most 0.03."], "outcome": "On the lowest proposed path DFT couldn't converge this step's saddle, so the barrier is only an estimate, which may be too high or too low. The top is no stationary point: DFT relaxed it with its reacting coordinates held where PET-MAD's path was highest, and with springs on any other bond within the adsorbate that was about to part. Its distances from the slab were held too, as a first relaxation slid away from that point or was otherwise unsound. ", "in_rev-vdW-DF2": {"apart": {"CuI*": "Cu to 3 Cu; I to 2 Cu", "Cu*": "Cu to 3 Cu"}, "along_the_path": {"before": {"eV_against_the_top_on_the_structures_mesh": -1.45, "parting_Cu16–I17_Å": 2.58, "forming_Zn1–I17_Å": 3.54, "bonded": "Zn to 2 Cu; Cu to 3 Cu; I to 2 Cu"}, "top": {"eV_against_the_top_on_the_structures_mesh": 0.0, "parting_Cu16–I17_Å": 4.45, "forming_Zn1–I17_Å": 2.44, "bonded": "Zn to 3 Cu; C to 1 Cu (×2); Cu to 3 Cu"}}, "at_the_top": {"bonds_to_the_slab_Å": {"Zn1–Cu(s)": [2.38, 2.43, 2.59], "C2–Cu(s)": [2.12], "C9–Cu(s)": [2.14], "Cu16–Cu(s)": [2.29, 2.32, 2.39]}, "own_bonds_Å": {"Zn1–C2": 2.32, "C2–C5": 1.54, "Zn1–C9": 2.32, "C9–C12": 1.53, "Zn1–I17": 2.44}, "bader_charge_e": -0.31, "bader_charges_e": {"Zn1": 0.66, "C2": -0.31, "C5": 0.03, "C9": -0.32, "C12": 0.02, "Cu16": 0.05, "I17": -0.43}, "work_function_eV": {"clean": 5.04, "with_it": 4.88}, "d_band_centre_of_the_bonded_atoms_when_clean_eV": -2.45, "largest_move_of_a_slab_atom_Å": 0.25, "wavenumbers_cm-1": "91i 79i 39i 19 41 46 64 78 79 98 109 130 140 159 191 201 203 239 271 312 342 470 509 859 863 940 943 967 969 1111 1154 1178 1183 1352 1355 1357 1360 1415 1417 1433 1441 2611 2699 2891 2908 2929 2939 2952 2962 2987 3023", "structure_Å": "Zn1 0.00 0.00 2.08; C2 -0.32 2.30 2.17; H3 -1.07 1.84 2.84; H4 -0.95 3.15 1.80; C5 0.81 2.93 2.99; H6 0.41 3.70 3.67; H7 1.57 3.41 2.36; H8 1.34 2.19 3.61; C9 2.02 -1.13 2.23; H10 2.79 -1.79 1.76; H11 1.42 -1.84 2.81; C12 2.76 -0.15 3.14; H13 3.21 0.69 2.59; H14 2.09 0.28 3.91; H15 3.57 -0.66 3.68; Cu16 -2.40 -4.50 1.77; I17 -1.36 -0.75 3.95; Cu(s) -1.28 -0.81 -0.02; Cu(s) 1.35 -0.80 0.22; Cu(s) 0.00 1.50 0.23; Cu(s) -3.81 -5.21 -0.02; Cu(s) -2.53 -3.00 0.00; Cu(s) -1.20 -5.24 -0.03"}}, "notes": ["Zn(C2H5)2* has no energy, as it relaxed to Zn(C2H5)* + C2H5*.", "Zn(C2H5)2I* has no energy, as it relaxed to Zn(C2H5)2* + I*.", "Whatever has over nine atoms other than H, or touched its own image, is in a wider cell than the rest. Each energy is taken against its own cell's clean slab."], "run_times": ["a search for a fragment's poses with the learned potential PET-MAD (115 atoms): 3,481 s on 16 vCPUs (Intel Xeon).", "a search for a step's saddles with the learned potential PET-MAD (117 atoms): 1,836 s on 16 vCPUs (Intel Xeon).", "rev-vdW-DF2 search for a saddle and its ends in our DFT code, with the learned potential PET-MAD choosing the steps (117 atoms): 2,843 s on 16 vCPUs (AMD EPYC).", "rev-vdW-DF2 relaxation of a slab in our DFT code (100 atoms): 52 s on 16 vCPUs (AMD EPYC).", "rev-vdW-DF2 single point on a slab in our DFT code, with a search for lower electronic states, 3 runs (100 to 117 atoms): 39 to 848 s each on 16 vCPUs (AMD EPYC, Intel Xeon).", "r²SCAN+rVV10 single point on a slab in our DFT code, with a search for lower electronic states, 2 runs (100 to 117 atoms): 264 to 352 s each on 16 vCPUs (AMD EPYC).", "optB88-vdW single point on a slab in our DFT code, with a search for lower electronic states, 2 runs (100 to 117 atoms): 104 to 194 s each on 16 vCPUs (AMD EPYC, Intel Xeon).", "RPBE single point on a slab in our DFT code, with a search for lower electronic states, 2 runs (100 to 117 atoms): 100 to 118 s each on 16 vCPUs (AMD EPYC, Intel Xeon).", "rev-vdW-DF2 relaxation of a held top in our DFT code, with the learned potential PET-MAD choosing the steps (117 atoms): 139 s on 16 vCPUs (AMD EPYC).", "rev-vdW-DF2 force constants of an adsorbate by finite differences in our DFT code, 3 runs (117 atoms): 847 to 1,718 s each on 16 vCPUs (AMD EPYC, Intel Xeon)."]}